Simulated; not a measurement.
{"title": "HF breaking the Ge–Ge back bond of (*Ge)(*GeH)₂GeF, with a second HF as the proton's relay, on Ge(110), with one H on each top Ge atom", "sort": "cleavage of a back bond", "process": "chemical etching, by neutral molecules or atoms in a vacuum, with no ions, light or solvent", "equation": "(*Ge)(*GeH)₂GeF + HF(g) + HF(g) → (*GeH)₂GeF₂ + *GeH + HF(g)", "notation": "A star marks an atom that is bound to the rest of the solid, a dot a dangling bond, and (g) one molecule or atom in the gas.", "surface": "Ge(110), with one H on each top Ge atom. On the reacting Ge atom, F took the place of H.", "molecules": ["HF, hydrogen fluoride"], "series": [{"series": "A molecule breaks one of a surface atom's bonds (the etchant: HF; the surface: Ge(110), with one H on each top Ge atom; the site: 1; the bond: to *Ge (a back bond); the atom's end groups: F; the atom's bonds to the solid: 3)", "what_changes": "the proton's relay", "here": "HF"}, {"series": "A molecule breaks one of a surface atom's bonds (the etchant: HF; the proton's relay: HF; the surface: Ge(110), with one H on each top Ge atom; the site: 1; the atom's end groups: F; the atom's bonds to the solid: 3; the kind of bond: one to the solid)", "what_changes": "the bond", "here": "to *Ge (a back bond)"}, {"series": "A molecule breaks one of a surface atom's bonds (the etchant: HF; the proton's relay: HF; the atom's end groups: F; the atom's bonds to the solid: 3; the kind of bond: one to the solid)", "what_changes": "the surface and its site, and where an atom has unlike bonds the one that breaks", "here": "Ge(110), with one H on each top Ge atom; site 1; (*Ge)(*GeH)₂GeF; bond to *Ge (a back bond)"}, {"series": "A molecule breaks one of a surface atom's bonds (the etchant: HF; the proton's relay: HF; the surface: Ge(110), with one H on each top Ge atom; the site: 1; the atom's end groups at first: F; the kind of bond: one to the solid; the earlier steps' gas: HF)", "what_changes": "the number of earlier steps on that atom, and where an atom has unlike bonds the one that breaks", "here": "0, (*Ge)(*GeH)₂GeF, bond to *Ge (a back bond)"}], "method": {"slab": "The slab was cut from the bulk crystal, with 5 atomic layers and an H-capped back. The lowest layer and its H are held. For this record DFT relaxed all but the 24 held atoms of the slab's 84 (Ge₆₀H₂₃F), in a periodic cell of 12.00 by 11.31 Å at 90° (1.36 nm²) that is 27.5 Å high. The cell's sides and the held atoms' places were set beforehand, with our DFT code, another plane-wave PAW code.", "dft": "Plane-wave PAW DFT in VASP 6.6.1, with a cutoff of 500 eV, a 2×2 mesh of k-points shifted from Γ by 0.5 and 0.5 of a step, Gaussian smearing of 0.01 eV and a dipole correction. Each gas is one molecule in a box, at the same cutoff. The PAW datasets are VASP's F_GW_new, Ge_GW, Ge_d and H_GW, whose projectors are applied in real space on slabs. Of an element's two, the one with the d shell as valence is for its atoms in the bonds that the search named, those that leave, those bound to N, O or F before the step, and a gas's. Structures were converged on r²SCAN+rVV10's own forces, to 0.045 eV/Å unless a doubt says otherwise, by our optimiser, in which a learned potential only chooses the next point. Each energy is then a single point from a fresh start, with its total moment held at a whole number. Where a closed shell on a slab had orbitals that polarise easily, or a narrow gap, a start with opposed moments was tried too, and a triplet if that won, if the gap was narrow or, in r²SCAN+rVV10, if one atom had filled and empty levels close together. A molecule with a small gap was tried at other total moments. Other methods began from r²SCAN+rVV10's moments, and on a slab kept an open shell's total. The lowest state is given, and that search can miss a lower one. The values in HSE06-D3(BJ), rev-vdW-DF2 and RPBE are such single points on r²SCAN+rVV10's structures, and not those methods' own minima or saddles. RPBE has no dispersion term, so can put a state that dispersion binds, as it does a large adsorbed molecule, far too high. Short launches in RPBE start each run, seed its spins, and print the charges of r²SCAN+rVV10's orbitals, which they then hold still. Their energies and forces, of which VASP can warn, aren't used. HSE06's exact exchange is on VASP's coarser grid (PRECFOCK = Fast), which by an estimate puts about 1% of such cases off by 0.02 to 0.05 eV, or over 10% of a small value.", "search": "Paths were searched with the potential PET-MAD (PET-MAD-S 1.6, learned from r²SCAN without spin), with D3(BJ) added. From 1 choice of reacting atoms it relaxed 179 poses with the bonds half made, tried to climb from 26 of them to saddles, and drove the bonds from 16 other starts, and found 8 paths, repeats included. 5 of the lowest paths were then tried in DFT. The record gives one that runs downhill from the gas if there is one, and otherwise the lowest, preferring those without side reactions. Each saddle has a negative curvature in DFT, and was followed down on both sides. A lower path, or another reaction altogether, may exist. Any barrier between the gas and the path's start wasn't searched for in DFT. Beside those counts, a second search from 40 new starts, with another learned potential, offered DFT two further paths. The path that is given came from it. The lowest product was also sought by a second search, from new starts.", "clusters": "A value “on a cluster” is the slab's in HSE06-D3(BJ), plus the named method's less HSE06-D3(BJ)'s on H17F3Ge7, which is cut from each structure around the reacting atoms, with H on its 13 cut bonds. A gas is its own cluster. Those runs are PySCF's, all-electron and scalar-relativistic (X2C), with density fitting and no counterpoise correction. The functionals are in x2c-TZVPPall with added diffuse functions, and the VV10 and rVV10 terms are evaluated on densities that were converged without them. Whatever the cluster leaves out, such as most of a molecule's binding by dispersion, stays the hybrid's. As a test of the cut, the change from r²SCAN+rVV10 to HSE06-D3(BJ) in the barrier differs by 0.01 eV between cluster and slab, or 0% of that value. In six steps of deposition, ωB97M-V's values on a cluster lay a mean 0.07 eV (6%) from its values on the whole slab in our DFT code, mostly binding more, and 0.19 eV (25%) for one adsorption.", "zero_point_terms": "They are harmonic, from the vibrations of 14 atoms at and around the reacting bonds, with all the others held. DFT's are from central differences of 0.03 Å, which soften the turning of an X–H, so that a free H₂'s or HF's reads up to about 200i cm⁻¹. "}, "known_errors": ["Where 17 saddles from the same search were set against experiments, mostly for small molecules on silicon and metals, r²SCAN+rVV10's energy from the gas was off by 0.38 eV on average (70% of their mean size), and too low in 16. Against seven measured activation energies of eliminations from silanes, halodisilanes and germanes in the gas, r²SCAN+rVV10 with zero-point terms was off by 0.18 eV on average (8%), and missed our mark on the changes between like reactions (0.28 eV off, or about 100% of their mean size). On those molecules ωB97M-V (7%) and CCSD(T) (5%) met our marks. The highest step of one atom's removal didn't predict the measured activation energies of eight whole etches of Si and SiO₂, and missed our mark. Three of those, all by halogens or their atoms, had a stage for which no path to a stable product was found, and the other five were off by 0.8 eV on average (about 80%). These checks, and any counts of repeated searches, are from calculations in our DFT code, another code. The quickest 26 of 28 steps that were searched afresh in both codes had the same sort of outcome, though in one a search found only a part of the path. Their r²SCAN+rVV10 barriers and other energies differed by a mean 0.018 eV (under 2%), and by at most 0.05 eV but for two reaction energies (0.13 and 0.28 eV), whose searches probably found different products. The other 2 weren't compared.", "In a random 44 steps with a whole barrier, a harder search from another seed moved that by a mean 0.04 eV (3%), and lowered no highest saddle by over 0.05 eV, but in two it found only a barrier 0.3 or 0.5 eV (5 or 48%) higher. Of eight with a partial or stray path, it lowered one by 1.05 eV (75% of those barriers' mean). Of 11 with no barrier, it gave a saddle in one. ", "Energies are electronic ones, extrapolated to no smearing, with no zero-point, thermal or entropy terms and no spin–orbit coupling. They hold for this slab and coverage, and the slab's size wasn't varied for this case."], "reacting_bonds": {"mechanism_searched": "The reacting Ge atom gains F, and the Ge atom from which it parts gains H. The proton goes by way of a second HF, which takes it and gives up one of its own.", "site_and_mechanism": "by a relay", "bonds_to_form": ["Ge49–F85", "F87–H86", "Ge45–H88"], "bonds_to_break": ["F85–H86", "F87–H88", "Ge49–Ge45"]}, "outcome": "Two saddles were found on the path. On its path the second molecule reacts by itself, and relays no proton, and the first only takes its place afterwards.", "values": [{"quantity": "barrier", "definition": "The energy of saddle 1 less that of the adsorbed complex. It's the path's largest rise from a minimum to a later saddle. The path itself starts 0.17 eV above the latter, and no barrier between those two was calculated.", "eV": {"r²SCAN+rVV10": 1.83, "HSE06-D3(BJ)": 2.01, "rev-vdW-DF2": 1.74, "RPBE": 1.89, "ωB97M-V on a cluster": 2.04}, "agreement": "The slab's 3 methods with dispersion span 0.27 eV, or 15% of r²SCAN+rVV10's value.", "zero_point_term_to_add_eV": {"r²SCAN+rVV10": -0.1}}, {"quantity": "saddle's energy from the gas", "definition": "The energy of saddle 1 less that of the reactants apart. It's negative where the saddle lies below the gas's level.", "eV": {"r²SCAN+rVV10": 0.9, "HSE06-D3(BJ)": 1.15, "rev-vdW-DF2": 0.87, "RPBE": 1.41, "ωB97M-V on a cluster": 1.21}, "agreement": "The slab's 3 methods with dispersion agree on the sign, and span 0.28 eV, or 31% of r²SCAN+rVV10's value. RPBE, without dispersion, has the same sign as r²SCAN+rVV10.", "zero_point_term_to_add_eV": {"r²SCAN+rVV10": 0.04}}, {"quantity": "reverse barrier", "definition": "The energy of saddle 1 less that of the path's end. It's the largest such rise on the way back from the path's end.", "eV": {"r²SCAN+rVV10": 1.34, "HSE06-D3(BJ)": 1.39, "rev-vdW-DF2": 1.24, "RPBE": 1.41, "ωB97M-V on a cluster": 1.58}, "agreement": "The slab's 3 methods with dispersion span 0.15 eV, or 11% of r²SCAN+rVV10's value.", "zero_point_term_to_add_eV": {"r²SCAN+rVV10": -0.03}}, {"quantity": "adsorption energy", "definition": "The energy of the adsorbed complex less that of the reactants apart. It's negative where the gas binds, before it reacts. Only places near the reacting sites were searched.", "eV": {"r²SCAN+rVV10": -0.93, "HSE06-D3(BJ)": -0.85, "rev-vdW-DF2": -0.87, "RPBE": -0.49, "ωB97M-V on a cluster": -0.83}, "agreement": "The slab's 3 methods with dispersion agree on the sign, and span 0.08 eV, or 9% of r²SCAN+rVV10's value. RPBE, without dispersion, has the same sign as r²SCAN+rVV10.", "zero_point_term_to_add_eV": {"r²SCAN+rVV10": 0.14}}, {"quantity": "reaction energy", "definition": "The energy of the products apart less that of the reactants apart. It's negative where the step releases energy. The surface after was relaxed from this path's end, and may not be in its lowest form.", "eV": {"r²SCAN+rVV10": -0.05, "HSE06-D3(BJ)": 0.12, "rev-vdW-DF2": 0.0, "RPBE": 0.17, "ωB97M-V on a cluster": -0.02}, "agreement": "The slab's 3 methods with dispersion disagree on the sign, and span 0.17 eV. RPBE, without dispersion, has the opposite sign to r²SCAN+rVV10.", "zero_point_term_to_add_eV": {"r²SCAN+rVV10": 0.0}}, {"quantity": "reaction energy before anything leaves", "definition": "The energy of the path's end less that of the reactants apart.", "eV": {"r²SCAN+rVV10": -0.45, "HSE06-D3(BJ)": -0.24, "rev-vdW-DF2": -0.38, "RPBE": -0.01, "ωB97M-V on a cluster": -0.37}, "agreement": "The slab's 3 methods with dispersion agree on the sign, and span 0.21 eV, or 47% of r²SCAN+rVV10's value.", "zero_point_term_to_add_eV": {"r²SCAN+rVV10": 0.07}}, {"quantity": "desorption energy of what leaves", "definition": "The energy of the products apart less that of the path's end. It includes the surface's relaxation afterwards, and no barrier to it was searched for.", "eV": {"r²SCAN+rVV10": 0.4, "HSE06-D3(BJ)": 0.36, "rev-vdW-DF2": 0.37, "RPBE": 0.18, "ωB97M-V on a cluster": 0.35}, "agreement": "The slab's 3 methods with dispersion agree on the sign, and span 0.04 eV, or 10% of r²SCAN+rVV10's value. RPBE, without dispersion, has the same sign as r²SCAN+rVV10.", "zero_point_term_to_add_eV": {"r²SCAN+rVV10": -0.07}}], "rate_constants": {"about": "log₁₀ of rates in s⁻¹ over one saddle at one site, by harmonic transition-state theory. Each takes its method's energies, and r²SCAN+rVV10's quantum vibrations of the atoms that the zero-point terms cover, with those under 50 cm⁻¹ raised to that. The spread is that of the methods with dispersion. It isn't the whole error, since tunnelling, other paths, anharmonic motion and the other atoms' entropy are left out. None is given where a barrier is too low for the theory, or from a molecule that the method binds by under 3kT. They haven't been checked against measurements, and aren't rates of growth or etching.", "tables": [{"of": "From the adsorbed complex over saddle 1. The molecule can desorb instead, so this doesn't rank gases by how readily they react.", "rates": [{"celsius": 25, "log10_per_second": {"r²SCAN+rVV10": -17.1, "HSE06-D3(BJ)": -20.1, "rev-vdW-DF2": -15.6, "RPBE": -18.2, "ωB97M-V on a cluster": -20.6}, "spread_in_decades": 5.0}, {"celsius": 250, "log10_per_second": {"r²SCAN+rVV10": -4.5, "HSE06-D3(BJ)": -6.2, "rev-vdW-DF2": -3.7, "RPBE": -5.1, "ωB97M-V on a cluster": -6.5}, "spread_in_decades": 2.8}, {"celsius": 600, "log10_per_second": {"r²SCAN+rVV10": 2.2, "HSE06-D3(BJ)": 1.1, "rev-vdW-DF2": 2.7, "RPBE": 1.8, "ωB97M-V on a cluster": 1.0}, "spread_in_decades": 1.7}]}, {"of": "Backwards from the path's end over saddle 1. The molecule can desorb instead, so this doesn't rank gases by how readily they react.", "rates": [{"celsius": 25, "log10_per_second": {"r²SCAN+rVV10": -9.9, "HSE06-D3(BJ)": -10.8, "rev-vdW-DF2": -8.2, "RPBE": -11.1, "ωB97M-V on a cluster": -13.9}, "spread_in_decades": 5.7}, {"celsius": 250, "log10_per_second": {"r²SCAN+rVV10": -0.3, "HSE06-D3(BJ)": -0.8, "rev-vdW-DF2": 0.7, "RPBE": null, "ωB97M-V on a cluster": -2.6}, "spread_in_decades": 3.3}, {"celsius": 600, "log10_per_second": {"r²SCAN+rVV10": 4.8, "HSE06-D3(BJ)": 4.5, "rev-vdW-DF2": 5.4, "RPBE": null, "ωB97M-V on a cluster": 3.5}, "spread_in_decades": 1.9}]}]}, "notes": ["Where two minima follow each other on the path, the saddle between them wasn't located. They can differ in conformation or in bonding.", "A separate search over sites and conformers found no product of this equation alone that lies more than 0.05 eV below this path's."], "states": {"about": "All of these are r²SCAN+rVV10's, unless a key names another method. An atom's number is its place in the cell, and a bonded neighbour is any atom within about 1.3 times the sum of the covalent radii, which at a saddle can be a mere contact. Energies count from the surface before the step, with any arriving gas far away. An imaginary wavenumber is from DFT's curvature along a direction that the optimiser's model gave, so its size is roughly a lower limit. Stiff vibrations are the harmonic ones above 1300 cm⁻¹, of the atoms around the reacting bonds alone. A slab's gap and edges are those of the whole thin slab at its k-points, surface states and underside included, so they aren't the material's own. Those points omit Γ, so they can overstate even the slab's gap, and serve only to compare states. Where a molecule has no bound empty level, its LUMO is a state of its box. The dipole is the whole cell's, and is positive where its positive end is on top. Bader's charges are left out where their basins were doubtful, and on a slab with covalent bonds between like atoms, where their signs can mislead. Hirshfeld's are on another scale, and are usually several times smaller. ", "in_order": [{"state": "the surface before the step", "is": "a minimum", "lengths_Å": {"Ge49–Ge45": 2.43}, "stiff_vibrations_per_cm": [2070, 2075], "bonded_neighbours_Å": {"Ge45": "Ge49 2.43, Ge28 2.44, Ge39 2.45, Ge37 2.45", "Ge49": "F84 1.78, Ge45 2.43, Ge57 2.44, Ge55 2.44"}, "hirshfeld_charges_e": {"Ge45": -0.01, "Ge49": 0.18}, "gap_eV": {"r²SCAN+rVV10": 2.13, "HSE06-D3(BJ)": 2.48}, "band_edges_from_the_vacuum_eV": {"r²SCAN+rVV10": {"highest_filled": -5.18, "lowest_empty": -3.05}, "HSE06-D3(BJ)": {"highest_filled": -5.36, "lowest_empty": -2.88}}, "dipole_e_Å": -0.17}, {"state": "the first arriving gas", "is": "a molecule of HF", "lengths_Å": {"F85–H86": 0.92}, "stiff_vibrations_per_cm": [4055], "bonded_neighbours_Å": {"F85": "H86 0.92", "H86": "F85 0.92"}, "hirshfeld_charges_e": {"F85": -0.22, "H86": 0.22}, "homo_lumo_gap_eV": {"r²SCAN+rVV10": 9.72, "HSE06-D3(BJ)": 10.73}}, {"state": "the second arriving gas", "is": "a molecule of HF", "lengths_Å": {"F87–H88": 0.92}, "stiff_vibrations_per_cm": [4055], "bonded_neighbours_Å": {"F87": "H88 0.92", "H88": "F87 0.92"}, "hirshfeld_charges_e": {"F87": -0.22, "H88": 0.22}, "homo_lumo_gap_eV": {"r²SCAN+rVV10": 9.72, "HSE06-D3(BJ)": 10.73}}, {"state": "the adsorbed complex", "is": "a minimum off the path, the lowest that was found with the gas whole, which may lie at another site", "energy_eV": -0.93, "lengths_Å": {"F87–H86": 1.64, "F85–H86": 0.94, "F87–H88": 0.96, "H88–F84": 1.5, "F87–F84": 2.47}, "stiff_vibrations_per_cm": [2079, 2105, 3224, 3622], "bonded_neighbours_Å": {"F84": "Ge49 1.84", "F85": "H86 0.94", "H86": "F85 0.94", "F87": "H88 0.96", "H88": "F87 0.96"}, "hirshfeld_charges_e": {"F84": -0.19, "F85": -0.23, "H86": 0.13, "F87": -0.17, "H88": 0.13}, "gap_eV": {"r²SCAN+rVV10": 2.08, "HSE06-D3(BJ)": 2.43}, "dipole_e_Å": -0.49}, {"state": "the path's start", "is": "a minimum", "energy_eV": -0.76, "lengths_Å": {"Ge49–F85": 3.57, "F87–H86": 3.05, "Ge45–H88": 4.37, "F85–H86": 0.94, "F87–H88": 0.94, "Ge49–Ge45": 2.44}}, {"state": "saddle 1", "is": "a saddle", "energy_eV": 0.9, "lengths_Å": {"Ge49–F85": 3.42, "F87–H86": 2.95, "Ge45–H88": 1.95, "F85–H86": 0.94, "F87–H88": 1.06, "Ge49–Ge45": 3.21}, "angles_deg": {"H86–F85–Ge49": 43, "Ge45–Ge49–F85": 117, "F85–H86–F87": 109, "H88–F87–H86": 135, "F87–H88–Ge45": 170, "Ge49–Ge45–H88": 42}, "imaginary_wavenumber_per_cm": 251, "stiff_vibrations_per_cm": [1759, 2064, 2072, 3597], "bonded_neighbours_Å": {"Ge45": "H88 1.95, Ge28 2.46, Ge37 2.46, Ge39 2.47", "Ge49": "F84 1.81, F87 2.05, Ge57 2.43, Ge55 2.44", "F85": "H86 0.94", "H86": "F85 0.94", "F87": "H88 1.06, Ge49 2.05", "H88": "F87 1.06, Ge45 1.95"}, "hirshfeld_charges_e": {"Ge45": -0.06, "Ge49": 0.3, "F85": -0.23, "H86": 0.13, "F87": -0.1, "H88": 0.07}, "gap_eV": {"r²SCAN+rVV10": 1.84, "HSE06-D3(BJ)": 2.22}, "dipole_e_Å": -0.4}, {"state": "intermediate 1", "is": "a minimum", "energy_eV": -0.48, "lengths_Å": {"Ge49–F85": 3.32, "F87–H86": 3.05, "Ge45–H88": 1.55, "F85–H86": 0.94, "F87–H88": 2.39, "Ge49–Ge45": 3.83}, "other_bonds_since_the_reactants": "Ge49–F87 formed"}, {"state": "intermediate 2", "is": "a minimum", "energy_eV": -0.44, "lengths_Å": {"Ge49–F85": 3.66, "F87–H86": 1.64, "Ge45–H88": 1.55, "F85–H86": 0.94, "F87–H88": 2.45, "Ge49–Ge45": 3.94}, "other_bonds_since_the_reactants": "Ge49–F87 formed"}, {"state": "saddle 2", "is": "a saddle", "energy_eV": 0.38, "lengths_Å": {"Ge49–F85": 2.12, "F87–H86": 1.14, "Ge45–H88": 1.56, "F85–H86": 1.14, "F87–H88": 2.64, "Ge49–Ge45": 3.77}, "angles_deg": {"H86–F85–Ge49": 76, "Ge45–Ge49–F85": 75, "F85–H86–F87": 146, "H88–F87–H86": 76, "F87–H88–Ge45": 127, "Ge49–Ge45–H88": 1}, "imaginary_wavenumber_per_cm": 336, "stiff_vibrations_per_cm": [1696, 1909, 2057, 2058], "bonded_neighbours_Å": {"Ge45": "H88 1.56, Ge28 2.44, Ge39 2.44, Ge37 2.44", "Ge49": "F84 1.75, F85 2.12, F87 2.12, Ge57 2.48, Ge55 2.48", "F85": "H86 1.14, Ge49 2.12", "H86": "F87 1.14, F85 1.14", "F87": "H86 1.14, Ge49 2.12", "H88": "Ge45 1.56"}, "hirshfeld_charges_e": {"Ge45": 0.06, "Ge49": 0.36, "F85": -0.18, "H86": 0.12, "F87": -0.18, "H88": -0.08}, "gap_eV": {"r²SCAN+rVV10": 1.85, "HSE06-D3(BJ)": 2.23}, "dipole_e_Å": -0.44}, {"state": "the path's end", "is": "a minimum", "energy_eV": -0.45, "lengths_Å": {"Ge49–F85": 1.79, "F87–H86": 0.94, "Ge45–H88": 1.55, "F85–H86": 1.64, "F87–H88": 4.41, "Ge49–Ge45": 3.95}, "stiff_vibrations_per_cm": [2029, 2072, 2074, 3645], "bonded_neighbours_Å": {"Ge45": "H88 1.55, Ge28 2.43, Ge37 2.44, Ge39 2.44", "Ge49": "F84 1.75, F85 1.79, Ge55 2.45, Ge57 2.46", "F85": "Ge49 1.79", "H86": "F87 0.94", "F87": "H86 0.94", "H88": "Ge45 1.55"}, "hirshfeld_charges_e": {"Ge45": 0.05, "Ge49": 0.35, "F85": -0.19, "H86": 0.13, "F87": -0.23, "H88": -0.08}, "gap_eV": {"r²SCAN+rVV10": 2.14, "HSE06-D3(BJ)": 2.49}, "dipole_e_Å": -0.65}, {"state": "the surface after the step", "is": "a minimum", "lengths_Å": {"Ge49–F85": 1.75, "Ge45–H88": 1.54, "Ge49–Ge45": 3.94}, "stiff_vibrations_per_cm": [2050, 2069, 2076], "bonded_neighbours_Å": {"Ge45": "H88 1.54, Ge28 2.43, Ge37 2.44, Ge39 2.44", "Ge49": "F84 1.75, F85 1.75, Ge57 2.45, Ge55 2.45", "F85": "Ge49 1.75", "H88": "Ge45 1.54"}, "hirshfeld_charges_e": {"Ge45": 0.05, "Ge49": 0.35, "F85": -0.24, "H88": -0.08}, "gap_eV": {"r²SCAN+rVV10": 2.15, "HSE06-D3(BJ)": 2.49}, "band_edges_from_the_vacuum_eV": {"r²SCAN+rVV10": {"highest_filled": -5.57, "lowest_empty": -3.43}, "HSE06-D3(BJ)": {"highest_filled": -5.75, "lowest_empty": -3.26}}, "dipole_e_Å": -0.44}, {"state": "the leaving gas", "is": "a molecule of HF", "lengths_Å": {"F87–H86": 0.92}, "stiff_vibrations_per_cm": [4049], "bonded_neighbours_Å": {"H86": "F87 0.92", "F87": "H86 0.92"}, "hirshfeld_charges_e": {"H86": 0.22, "F87": -0.22}, "homo_lumo_gap_eV": {"r²SCAN+rVV10": 9.72, "HSE06-D3(BJ)": 10.72}}]}, "structures": {"about": "Positions in Å of the reacting groups and the atoms that hold them, with the vacuum along +z. The minima and saddles are r²SCAN+rVV10's. The slab is periodic in its plane, so two bonded atoms may be printed a cell apart.", "the path's start": "Ge28 6.00 1.42 11.23; Ge37 3.98 -1.43 13.23; Ge39 8.01 -1.43 13.23; Ge45 6.00 -0.04 13.20; Ge49 5.99 1.50 15.09; Ge55 3.95 2.82 15.24; Ge57 8.03 2.82 15.22; F84 5.99 0.41 16.60; F85 4.06 1.30 18.09; H86 4.81 0.91 17.67; F87 6.03 -1.87 17.95; H88 6.09 -1.09 17.44", "saddle 1": "Ge28 6.00 1.40 11.29; Ge37 4.05 -1.41 13.22; Ge39 7.95 -1.41 13.21; Ge45 6.00 0.09 13.38; Ge49 6.00 2.16 15.84; Ge55 3.78 2.97 15.26; Ge57 8.22 2.98 15.25; F84 6.01 2.42 17.63; F85 3.68 1.66 18.29; H86 4.57 1.95 18.24; F87 6.03 0.18 16.38; H88 6.02 0.03 15.33", "saddle 2": "Ge28 6.00 1.42 11.21; Ge37 3.99 -1.44 13.25; Ge39 8.01 -1.44 13.25; Ge45 6.00 -0.07 13.15; Ge49 6.00 2.14 16.21; Ge55 3.84 2.99 15.33; Ge57 8.16 2.99 15.33; F84 6.01 2.69 17.87; F85 4.91 0.41 16.76; H86 6.00 0.10 16.89; F87 7.09 0.41 16.75; H88 6.00 0.88 14.39", "the path's end": "Ge28 6.00 1.41 11.20; Ge37 4.00 -1.44 13.24; Ge39 8.01 -1.44 13.25; Ge45 6.01 -0.06 13.14; Ge49 5.99 2.37 16.26; Ge55 3.82 3.01 15.32; Ge57 8.18 2.99 15.34; F84 6.00 3.11 17.85; F85 5.94 0.66 16.81; H86 7.19 0.16 17.75; F87 8.00 -0.05 18.17; H88 6.01 0.90 14.35"}, "run_times": ["search for the step's paths with the learned potential PET-MAD and D3(BJ) (88 atoms): 2,957 s on 16 vCPUs (Intel Xeon).", "starts for a second search with the learned potential PET-MAD and D3(BJ) (88 atoms): 318 s on 8 vCPUs (AMD EPYC).", "searches for saddles and their ends with a learned potential, and not DFT (88 atoms): 90 s on one shared H100.", "single points on a second search's paths with the learned potential PET-MAD and D3(BJ) (88 atoms): 66 s on 4 vCPUs (Intel Xeon).", "search for the lowest product with the learned potential PET-MAD and D3(BJ), 2 runs (86 to 88 atoms): 195 to 229 s each on 16 vCPUs (AMD EPYC).", "first guesses at the step's saddles with the learned potential PET-MAD and D3(BJ) (86 atoms): 283 s on 16 vCPUs (AMD EPYC).", "relaxations with a learned potential, and not DFT (86 atoms): 20 s on one shared H100.", "checks of the proposed structures with the learned potential PET-MAD and D3(BJ) (86 atoms): 12 s on 8 vCPUs (Intel Xeon).", "single points of a molecule or a capped cluster in HSE06-D3(BJ), ωB97M-V, r²SCAN+rVV10, in a triple-zeta basis, in PySCF, 6 runs (23 to 27 atoms): 233 to 375 s each on 16 vCPUs (Intel Xeon).", "single points of a molecule or a capped cluster in HSE06-D3(BJ), ωB97M-V, r²SCAN+rVV10, in a triple-zeta basis, in PySCF, 2 runs (2 atoms): 7 to 10 s each on 8 vCPUs (AMD EPYC)."]}